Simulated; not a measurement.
{"material": "amorphous Y₀.₇B₀.₃O₁.₅ on GaN", "family": "amorphous insulators on GaN and silicon carbide", "design": {"channel": "GaN", "host": "Y", "guest": "B", "share": 0.3, "nitrogen": 0}, "what": "one periodic stack of amorphous Y₀.₇B₀.₃O₁.₅ and GaN(0001), with two interfaces", "formula": "Ga120Y31B13H18N120O75", "method": "Quenched from the melt with the learned potential PET-MAD, and partly relaxed in r²SCAN with the channel's inner planes held. The barriers use this stack's line-up, HSE06 edges for the channel, and dielectric-dependent PBE0 edges for the vibrating glass. The channel is two mirrored halves, whose backs are capped with hydrogen and face each other across a gap.", "check_against_measurements": {"summary": "Barriers for holes were compared with 18 photoemission values from three groups, mostly of simple oxides on GaN. A change of insulator within one group's values was 0.63 eV off, against 1.03 eV for predicting no change, but among the metal oxides alone it was hardly better than predicting no change. Barriers for electrons failed the same check (1.6 eV off, no better than no change), and oxynitrides, the interface's own dipole and the other properties are unchecked.", "properties": {"barrier for holes": {"bar": "missed, with an error in a change of 0.63 eV, where 0.5 was allowed and predicting no change gives 1.03", "least_change_taken_as_resolved": "0.65 eV"}}, "failed": {"barrier for electrons": "an error in a change of 1.63 eV, against a bar of 0.50 and 1.60 for predicting no change"}}, "known_limit": "Against 12 measured cases on GaN and SiC, ten of this method's conduction edges were within about 0.8 eV, as often high as low. MgO's was about 3 eV too low, and that of an oxide of Al and Ti 1.5 eV too high. So a change in the barrier for electrons between insulators was no better than predicting none.", "caveats": ["By our own rule, a cell is partly crystallised if its cations' strongest Bragg peak is over half a perfect crystal's. Glassy ones have 0.15 to 0.4 of it, and some lie between.", "The hybrid's gaps of these glasses can miss those of real films by about 2 eV either way. Silica's is 9.9 eV against a measured 8.9 (Afanas'ev and Stesmans, 2000), and MgO's barriers on GaN are 2.3 eV for holes and 0.1 for electrons, against a measured 1.2 and 2.8 (Supardan and colleagues, 2019)."], "quench_ps": 13.8, "partly_crystallised": false, "strongest_bragg_peak_of_the_cations": 0.243, "barriers_ev": {"electrons": 2.391, "holes": 0.948}, "r2scan_gap_at_one_k_point_ev": 2.386, "largest_force_left_ev_angstrom": 0.165, "structure_from_learned_potential": {"lattice_angstrom": [[9.567, 5.524, 0.0], [-9.567, 5.524, 0.0], [0.0, 0.0, 45.905]], "sites_fractional": [["Ga", 0.9981, 0.5003, 0.6121], ["Ga", 0.1645, 0.8307, 0.6075], ["Ga", 0.9998, 0.9915, 0.6084], ["Ga", 0.1628, 0.3315, 0.6126], ["Ga", 0.3313, 0.67, 0.6139], ["Ga", 0.3258, 0.1636, 0.6125], ["Ga", 0.4935, 0.4987, 0.6115], ["Ga", 0.6625, 0.8294, 0.6135], ["Ga", 0.4971, 0.9975, 0.616], ["Ga", 0.6654, 0.3333, 0.6096], ["Ga", 0.8296, 0.6607, 0.6104], ["Ga", 0.8317, 0.1652, 0.6037], ["N", 0.1643, 0.6636, 0.5968], ["N", 0.3353, 0.0013, 0.5979], ["N", 0.1619, 0.1649, 0.5973], ["N", 0.3257, 0.4999, 0.5977], ["N", 0.4993, 0.8348, 0.5991], ["N", 0.4944, 0.3309, 0.5979], ["N", 0.6628, 0.6648, 0.5976], ["N", 0.8327, 0.9967, 0.5978], ["N", 0.6616, 0.1608, 0.5976], ["N", 0.8325, 0.4967, 0.5961], ["N", 0.9953, 0.8263, 0.5949], ["N", 0.9982, 0.333, 0.597], ["Ga", 0.1669, 0.6656, 0.5546], ["Ga", 0.3349, 0.0011, 0.5552], ["Ga", 0.167, 0.1674, 0.5547], ["Ga", 0.3323, 0.5008, 0.5554], ["Ga", 0.4994, 0.8336, 0.5561], ["Ga", 0.4986, 0.3334, 0.555], ["Ga", 0.6659, 0.6663, 0.5551], ["Ga", 0.8327, 0.9975, 0.554], ["Ga", 0.6635, 0.1652, 0.5542], ["Ga", 0.8341, 0.5001, 0.5543], ["Ga", 0.9992, 0.8317, 0.5533], ["Ga", 0.002, 0.3355, 0.5541], ["N", 0.0, 0.5, 0.5407], ["N", 0.1667, 0.8333, 0.5407], ["N", 0.0, 0.0, 0.5407], ["N", 0.1667, 0.3333, 0.5407], ["N", 0.3333, 0.6667, 0.5407], ["N", 0.3333, 0.1667, 0.5407], ["N", 0.5, 0.5, 0.5407], ["N", 0.6667, 0.8333, 0.5407], ["N", 0.5, 0.0, 0.5407], ["N", 0.6667, 0.3333, 0.5407], ["N", 0.8333, 0.6667, 0.5407], ["N", 0.8333, 0.1667, 0.5407], ["Ga", 0.0, 0.5, 0.4981], ["Ga", 0.1667, 0.8333, 0.4981], ["Ga", 0.0, 0.0, 0.4981], ["Ga", 0.1667, 0.3333, 0.4981], ["Ga", 0.3333, 0.6667, 0.4981], ["Ga", 0.3333, 0.1667, 0.4981], ["Ga", 0.5, 0.5, 0.4981], ["Ga", 0.6667, 0.8333, 0.4981], ["Ga", 0.5, 0.0, 0.4981], ["Ga", 0.6667, 0.3333, 0.4981], ["Ga", 0.8333, 0.6667, 0.4981], ["Ga", 0.8333, 0.1667, 0.4981], ["N", 0.1667, 0.6667, 0.4841], ["N", 0.3333, 1.0, 0.4841], ["N", 0.1667, 0.1667, 0.4841], ["N", 0.3333, 0.5, 0.4841], ["N", 0.5, 0.8333, 0.4841], ["N", 0.5, 0.3333, 0.4841], ["N", 0.6667, 0.6667, 0.4841], ["N", 0.8333, 1.0, 0.4841], ["N", 0.6667, 0.1667, 0.4841], ["N", 0.8333, 0.5, 0.4841], ["N", 0.0, 0.8333, 0.4841], ["N", 1.0, 0.3333, 0.4841], ["Ga", 0.1667, 0.6667, 0.4415], ["Ga", 0.3333, 1.0, 0.4415], ["Ga", 0.1667, 0.1667, 0.4415], ["Ga", 0.3333, 0.5, 0.4415], ["Ga", 0.5, 0.8333, 0.4415], ["Ga", 0.5, 0.3333, 0.4415], ["Ga", 0.6667, 0.6667, 0.4415], ["Ga", 0.8333, 1.0, 0.4415], ["Ga", 0.6667, 0.1667, 0.4415], ["Ga", 0.8333, 0.5, 0.4415], ["Ga", 0.0, 0.8333, 0.4415], ["Ga", 1.0, 0.3333, 0.4415], ["N", 0.0, 0.5, 0.4275], ["N", 0.1667, 0.8333, 0.4275], ["N", 0.0, 0.0, 0.4275], ["N", 0.1667, 0.3333, 0.4275], ["N", 0.3333, 0.6667, 0.4275], ["N", 0.3333, 0.1667, 0.4275], ["N", 0.5, 0.5, 0.4275], ["N", 0.6667, 0.8333, 0.4275], ["N", 0.5, 0.0, 0.4275], ["N", 0.6667, 0.3333, 0.4275], ["N", 0.8333, 0.6667, 0.4275], ["N", 0.8333, 0.1667, 0.4275], ["Ga", 0.0, 0.5, 0.3849], ["Ga", 0.1667, 0.8333, 0.3849], ["Ga", 0.0, 0.0, 0.3849], ["Ga", 0.1667, 0.3333, 0.3849], ["Ga", 0.3333, 0.6667, 0.3849], ["Ga", 0.3333, 0.1667, 0.3849], ["Ga", 0.5, 0.5, 0.3849], ["Ga", 0.6667, 0.8333, 0.3849], ["Ga", 0.5, 0.0, 0.3849], ["Ga", 0.6667, 0.3333, 0.3849], ["Ga", 0.8333, 0.6667, 0.3849], ["Ga", 0.8333, 0.1667, 0.3849], ["N", 0.1667, 0.6667, 0.371], ["N", 0.3333, 1.0, 0.371], ["N", 0.1667, 0.1667, 0.371], ["N", 0.3333, 0.5, 0.371], ["N", 0.5, 0.8333, 0.371], ["N", 0.5, 0.3333, 0.371], ["N", 0.6667, 0.6667, 0.371], ["N", 0.8333, 1.0, 0.371], ["N", 0.6667, 0.1667, 0.371], ["N", 0.8333, 0.5, 0.371], ["N", 0.0, 0.8333, 0.371], ["N", 1.0, 0.3333, 0.371], ["H", 0.3333, 1.0, 0.3487], ["H", 0.1667, 0.1667, 0.3487], ["H", 0.3333, 0.5, 0.3487], ["H", 0.5, 0.8333, 0.3487], ["H", 0.6667, 0.6667, 0.3487], ["H", 0.6667, 0.1667, 0.3487], ["H", 0.8333, 0.5, 0.3487], ["H", 0.0, 0.8333, 0.3487], ["H", 1.0, 0.3333, 0.3487], ["Ga", 0.0067, 0.5006, 0.9999], ["Ga", 0.1744, 0.837, 0.9978], ["Ga", 0.0022, 0.9975, 0.0019], ["Ga", 0.1695, 0.3307, 0.0013], ["Ga", 0.3399, 0.6717, 0.9996], ["Ga", 0.3331, 0.1664, 0.0017], ["Ga", 0.5073, 0.4986, 0.9975], ["Ga", 0.6701, 0.8358, 0.0035], ["Ga", 0.5026, 0.9974, 0.0019], ["Ga", 0.6629, 0.3304, 0.9993], ["Ga", 0.8404, 0.6666, 0.9962], ["Ga", 0.8349, 0.1621, 0.0005], ["N", 0.1719, 0.6693, 0.0139], ["N", 0.3372, 0.0021, 0.0142], ["N", 0.168, 0.1657, 0.0163], ["N", 0.3391, 0.5012, 0.0117], ["N", 0.5043, 0.8338, 0.0161], ["N", 0.4988, 0.3333, 0.0146], ["N", 0.6722, 0.6661, 0.0123], ["N", 0.8383, 0.0007, 0.0157], ["N", 0.6701, 0.1672, 0.0133], ["N", 0.8342, 0.4981, 0.0119], ["N", 0.0033, 0.83, 0.013], ["N", 0.0012, 0.3305, 0.0136], ["Ga", 0.1677, 0.6676, 0.0561], ["Ga", 0.333, 0.9998, 0.0566], ["Ga", 0.1669, 0.1665, 0.0576], ["Ga", 0.335, 0.5007, 0.0556], ["Ga", 0.5, 0.8332, 0.0576], ["Ga", 0.4997, 0.3336, 0.0566], ["Ga", 0.6678, 0.6656, 0.0557], ["Ga", 0.8346, 0.0007, 0.0575], ["Ga", 0.6672, 0.1672, 0.0563], ["Ga", 0.8334, 0.5002, 0.0554], ["Ga", 0.0004, 0.832, 0.0558], ["Ga", 0.0001, 0.333, 0.0564], ["N", 0.0, 0.5, 0.0705], ["N", 0.1667, 0.8333, 0.0705], ["N", 0.0, 0.0, 0.0705], ["N", 0.1667, 0.3333, 0.0705], ["N", 0.3333, 0.6667, 0.0705], ["N", 0.3333, 0.1667, 0.0705], ["N", 0.5, 0.5, 0.0705], ["N", 0.6667, 0.8333, 0.0705], ["N", 0.5, 0.0, 0.0705], ["N", 0.6667, 0.3333, 0.0705], ["N", 0.8333, 0.6667, 0.0705], ["N", 0.8333, 0.1667, 0.0705], ["Ga", 0.0, 0.5, 0.1132], ["Ga", 0.1667, 0.8333, 0.1132], ["Ga", 0.0, 0.0, 0.1132], ["Ga", 0.1667, 0.3333, 0.1132], ["Ga", 0.3333, 0.6667, 0.1132], ["Ga", 0.3333, 0.1667, 0.1132], ["Ga", 0.5, 0.5, 0.1132], ["Ga", 0.6667, 0.8333, 0.1132], ["Ga", 0.5, 0.0, 0.1132], ["Ga", 0.6667, 0.3333, 0.1132], ["Ga", 0.8333, 0.6667, 0.1132], ["Ga", 0.8333, 0.1667, 0.1132], ["N", 0.1667, 0.6667, 0.1271], ["N", 0.3333, 1.0, 0.1271], ["N", 0.1667, 0.1667, 0.1271], ["N", 0.3333, 0.5, 0.1271], ["N", 0.5, 0.8333, 0.1271], ["N", 0.5, 0.3333, 0.1271], ["N", 0.6667, 0.6667, 0.1271], ["N", 0.8333, 1.0, 0.1271], ["N", 0.6667, 0.1667, 0.1271], ["N", 0.8333, 0.5, 0.1271], ["N", 0.0, 0.8333, 0.1271], ["N", 1.0, 0.3333, 0.1271], ["Ga", 0.1667, 0.6667, 0.1697], ["Ga", 0.3333, 1.0, 0.1697], ["Ga", 0.1667, 0.1667, 0.1697], ["Ga", 0.3333, 0.5, 0.1697], ["Ga", 0.5, 0.8333, 0.1697], ["Ga", 0.5, 0.3333, 0.1697], ["Ga", 0.6667, 0.6667, 0.1697], ["Ga", 0.8333, 1.0, 0.1697], ["Ga", 0.6667, 0.1667, 0.1697], ["Ga", 0.8333, 0.5, 0.1697], ["Ga", 0.0, 0.8333, 0.1697], ["Ga", 1.0, 0.3333, 0.1697], ["N", 0.0, 0.5, 0.1837], ["N", 0.1667, 0.8333, 0.1837], ["N", 0.0, 0.0, 0.1837], ["N", 0.1667, 0.3333, 0.1837], ["N", 0.3333, 0.6667, 0.1837], ["N", 0.3333, 0.1667, 0.1837], ["N", 0.5, 0.5, 0.1837], ["N", 0.6667, 0.8333, 0.1837], ["N", 0.5, 0.0, 0.1837], ["N", 0.6667, 0.3333, 0.1837], ["N", 0.8333, 0.6667, 0.1837], ["N", 0.8333, 0.1667, 0.1837], ["Ga", 0.0, 0.5, 0.2263], ["Ga", 0.1667, 0.8333, 0.2263], ["Ga", 0.0, 0.0, 0.2263], ["Ga", 0.1667, 0.3333, 0.2263], ["Ga", 0.3333, 0.6667, 0.2263], ["Ga", 0.3333, 0.1667, 0.2263], ["Ga", 0.5, 0.5, 0.2263], ["Ga", 0.6667, 0.8333, 0.2263], ["Ga", 0.5, 0.0, 0.2263], ["Ga", 0.6667, 0.3333, 0.2263], ["Ga", 0.8333, 0.6667, 0.2263], ["Ga", 0.8333, 0.1667, 0.2263], ["N", 0.1667, 0.6667, 0.2403], ["N", 0.3333, 1.0, 0.2403], ["N", 0.1667, 0.1667, 0.2403], ["N", 0.3333, 0.5, 0.2403], ["N", 0.5, 0.8333, 0.2403], ["N", 0.5, 0.3333, 0.2403], ["N", 0.6667, 0.6667, 0.2403], ["N", 0.8333, 1.0, 0.2403], ["N", 0.6667, 0.1667, 0.2403], ["N", 0.8333, 0.5, 0.2403], ["N", 0.0, 0.8333, 0.2403], ["N", 1.0, 0.3333, 0.2403], ["H", 0.3333, 1.0, 0.2625], ["H", 0.1667, 0.1667, 0.2625], ["H", 0.3333, 0.5, 0.2625], ["H", 0.5, 0.8333, 0.2625], ["H", 0.6667, 0.6667, 0.2625], ["H", 0.6667, 0.1667, 0.2625], ["H", 0.8333, 0.5, 0.2625], ["H", 0.0, 0.8333, 0.2625], ["H", 1.0, 0.3333, 0.2625], ["O", 0.9998, 0.4914, 0.6519], ["O", 0.7549, 0.127, 0.7269], ["O", 0.5251, 0.5615, 0.8129], ["O", 0.8862, 0.9476, 0.7845], ["O", 0.5109, 0.4128, 0.6898], ["O", 0.1924, 0.4179, 0.899], ["O", 0.7948, 0.0458, 0.8407], ["O", 0.6004, 0.2978, 0.9612], ["O", 0.4902, 0.3142, 0.9195], ["Y", 0.3213, 0.1031, 0.822], ["B", 0.1564, 0.1533, 0.9601], ["O", 0.8339, 0.6503, 0.6498], ["Y", 0.0453, 0.6712, 0.9322], ["O", 0.1959, 0.8471, 0.9584], ["O", 0.9164, 0.2074, 0.7845], ["B", 0.5453, 0.3682, 0.9459], ["O", 0.4583, 0.3703, 0.7612], ["Y", 0.2189, 0.2596, 0.878], ["Y", 0.1137, 0.1457, 0.679], ["O", 0.1342, 0.3154, 0.6525], ["O", 0.6768, 0.7863, 0.7158], ["O", 0.2097, 0.1943, 0.792], ["B", 0.9188, 0.9989, 0.9065], ["Y", 0.5342, 0.0816, 0.746], ["B", 0.9872, 0.9095, 0.7824], ["O", 0.0329, 0.0306, 0.9621], ["O", 0.6715, 0.2677, 0.7083], ["O", 0.7906, 0.9641, 0.9208], ["O", 0.4682, 0.6336, 0.7606], ["Y", 0.724, 0.72, 0.9286], ["O", 0.9879, 0.5033, 0.8199], ["B", 0.7852, 0.2598, 0.7178], ["O", 0.3288, 0.6652, 0.8565], ["Y", 0.9645, 0.4127, 0.7694], ["Y", 0.8623, 0.7419, 0.857], ["O", 0.0685, 0.6512, 0.7663], ["O", 0.1817, 0.4742, 0.7662], ["O", 0.504, 0.9706, 0.8258], ["Y", 0.3068, 0.6847, 0.7482], ["O", 0.9929, 0.49, 0.9037], ["O", 0.3783, 0.5214, 0.6976], ["O", 0.5438, 0.2544, 0.8266], ["Y", 0.3009, 0.8595, 0.6853], ["O", 0.9147, 0.3759, 0.7187], ["O", 0.0336, 0.5013, 0.9608], ["Y", 0.9328, 0.0888, 0.7428], ["O", 0.7, 0.8689, 0.9637], ["O", 0.2835, 0.1537, 0.9611], ["O", 0.4605, 0.8856, 0.7194], ["Y", 0.279, 0.1507, 0.7494], ["O", 0.4573, 0.516, 0.6494], ["B", 0.4735, 0.902, 0.7997], ["O", 0.0493, 0.9373, 0.7548], ["O", 0.7969, 0.613, 0.7083], ["Y", 0.8173, 0.796, 0.6802], ["O", 0.16, 0.2823, 0.9612], ["Y", 0.4363, 0.8917, 0.8723], ["Y", 0.7047, 0.1647, 0.815], ["B", 0.163, 0.8325, 0.8696], ["O", 0.0098, 0.95, 0.6486], ["O", 0.2555, 0.9004, 0.8468], ["O", 0.5523, 0.4917, 0.9575], ["O", 0.7217, 0.3034, 0.7773], ["Y", 0.5003, 0.6063, 0.858], ["O", 0.6169, 0.8583, 0.8709], ["Y", 0.1829, 0.5137, 0.6777], ["O", 0.017, 0.1336, 0.9047], ["O", 0.4177, 0.8517, 0.9191], ["O", 0.1524, 0.3462, 0.8389], ["O", 0.7484, 0.6389, 0.7669], ["Y", 0.6487, 0.9415, 0.6921], ["O", 0.4876, 0.969, 0.9621], ["Y", 0.0178, 0.1408, 0.8197], ["O", 0.8615, 0.6769, 0.955], ["Y", 0.5884, 0.329, 0.8743], ["O", 0.4293, 0.3794, 0.8622], ["O", 0.8287, 0.1291, 0.9594], ["O", 0.0621, 0.8703, 0.6915], ["Y", 0.1175, 0.499, 0.865], ["O", 0.1399, 0.2021, 0.7243], ["B", 0.7138, 0.9106, 0.8494], ["O", 0.3134, 0.6977, 0.653], ["B", 0.7762, 0.9957, 0.9494], ["O", 0.8048, 0.3373, 0.8499], ["B", 0.8612, 0.4593, 0.8348], ["O", 0.4782, 0.1058, 0.8862], ["O", 0.1551, 0.8406, 0.6477], ["Y", 0.6311, 0.4301, 0.7941], ["O", 0.9129, 0.8775, 0.8971], ["Y", 0.3762, 0.043, 0.9296], ["O", 0.6717, 0.3283, 0.6488], ["O", 0.1406, 0.0837, 0.8484], ["B", 0.4452, 0.4804, 0.6777], ["B", 0.4282, 0.8364, 0.948], ["O", 0.3835, 0.7111, 0.9611], ["O", 0.4979, 0.0099, 0.657], ["Y", 0.3219, 0.4313, 0.7896], ["Y", 0.1331, 0.7324, 0.8108], ["O", 0.3689, 0.0753, 0.7137], ["O", 0.0202, 0.8501, 0.8046], ["O", 0.5867, 0.951, 0.7805], ["O", 0.3763, 0.06, 0.7776], ["Y", 0.6559, 0.761, 0.7862], ["O", 0.1778, 0.6651, 0.7087], ["O", 0.045, 0.7114, 0.8603], ["O", 0.8935, 0.0267, 0.6951], ["O", 0.7251, 0.8043, 0.8345], ["O", 0.1943, 0.8628, 0.898], ["Y", 0.9612, 0.7204, 0.7388], ["Y", 0.0266, 0.3408, 0.93], ["Y", 0.8269, 0.4796, 0.6771], ["O", 0.7921, 0.5348, 0.8327], ["O", 0.3001, 0.1562, 0.6525], ["O", 0.6836, 0.8485, 0.6527], ["Y", 0.5742, 0.5595, 0.7293], ["B", 0.0755, 0.8826, 0.6618], ["O", 0.6825, 0.6143, 0.886], ["Y", 0.4906, 0.2097, 0.6766], ["O", 0.3454, 0.7903, 0.7928]]}, "structure_after_r2scan": {"lattice_angstrom": [[9.567, 5.524, 0.0], [-9.567, 5.524, 0.0], [0.0, 0.0, 45.905]], "sites_fractional": [["Ga", 0.9972, 0.5014, 0.6126], ["Ga", 0.1646, 0.832, 0.607], ["Ga", 0.9995, 0.9936, 0.6079], ["Ga", 0.163, 0.3337, 0.6128], ["Ga", 0.3308, 0.6706, 0.6145], ["Ga", 0.3262, 0.1656, 0.6125], ["Ga", 0.4942, 0.5008, 0.6119], ["Ga", 0.6634, 0.8316, 0.6132], ["Ga", 0.4979, 0.0, 0.6154], ["Ga", 0.6656, 0.335, 0.6098], ["Ga", 0.8296, 0.6628, 0.6107], ["Ga", 0.8324, 0.1668, 0.604], ["N", 0.1642, 0.6643, 0.597], ["N", 0.3355, 0.0032, 0.5977], ["N", 0.1623, 0.1672, 0.5972], ["N", 0.3267, 0.5017, 0.598], ["N", 0.4985, 0.8354, 0.5991], ["N", 0.4948, 0.333, 0.598], ["N", 0.6629, 0.6662, 0.5977], ["N", 0.8329, 0.9986, 0.5972], ["N", 0.6625, 0.1631, 0.5976], ["N", 0.8326, 0.4988, 0.5963], ["N", 0.9953, 0.8277, 0.5948], ["N", 0.9982, 0.3351, 0.5971], ["Ga", 0.1669, 0.6654, 0.5548], ["Ga", 0.3352, 0.0017, 0.5551], ["Ga", 0.1673, 0.1679, 0.5548], ["Ga", 0.3324, 0.501, 0.5556], ["Ga", 0.4991, 0.8334, 0.5562], ["Ga", 0.4986, 0.3338, 0.5552], ["Ga", 0.666, 0.6664, 0.5553], ["Ga", 0.8327, 0.9979, 0.554], ["Ga", 0.6637, 0.1655, 0.5543], ["Ga", 0.8342, 0.5005, 0.5545], ["Ga", 0.9989, 0.8316, 0.5533], ["Ga", 0.0021, 0.3359, 0.5543], ["N", 0.0, 0.5, 0.5407], ["N", 0.1667, 0.8333, 0.5407], ["N", 0.0, 0.0, 0.5407], ["N", 0.1667, 0.3333, 0.5407], ["N", 0.3333, 0.6667, 0.5407], ["N", 0.3333, 0.1667, 0.5407], ["N", 0.5, 0.5, 0.5407], ["N", 0.6667, 0.8333, 0.5407], ["N", 0.5, 0.0, 0.5407], ["N", 0.6667, 0.3333, 0.5407], ["N", 0.8333, 0.6667, 0.5407], ["N", 0.8333, 0.1667, 0.5407], ["Ga", 0.0, 0.5, 0.4981], ["Ga", 0.1667, 0.8333, 0.4981], ["Ga", 0.0, 0.0, 0.4981], ["Ga", 0.1667, 0.3333, 0.4981], ["Ga", 0.3333, 0.6667, 0.4981], ["Ga", 0.3333, 0.1667, 0.4981], ["Ga", 0.5, 0.5, 0.4981], ["Ga", 0.6667, 0.8333, 0.4981], ["Ga", 0.5, 0.0, 0.4981], ["Ga", 0.6667, 0.3333, 0.4981], ["Ga", 0.8333, 0.6667, 0.4981], ["Ga", 0.8333, 0.1667, 0.4981], ["N", 0.1667, 0.6667, 0.4841], ["N", 0.3333, 1.0, 0.4841], ["N", 0.1667, 0.1667, 0.4841], ["N", 0.3333, 0.5, 0.4841], ["N", 0.5, 0.8333, 0.4841], ["N", 0.5, 0.3333, 0.4841], ["N", 0.6667, 0.6667, 0.4841], ["N", 0.8333, 1.0, 0.4841], ["N", 0.6667, 0.1667, 0.4841], ["N", 0.8333, 0.5, 0.4841], ["N", 0.0, 0.8333, 0.4841], ["N", 1.0, 0.3333, 0.4841], ["Ga", 0.1667, 0.6667, 0.4415], ["Ga", 0.3333, 1.0, 0.4415], ["Ga", 0.1667, 0.1667, 0.4415], ["Ga", 0.3333, 0.5, 0.4415], ["Ga", 0.5, 0.8333, 0.4415], ["Ga", 0.5, 0.3333, 0.4415], ["Ga", 0.6667, 0.6667, 0.4415], ["Ga", 0.8333, 1.0, 0.4415], ["Ga", 0.6667, 0.1667, 0.4415], ["Ga", 0.8333, 0.5, 0.4415], ["Ga", 0.0, 0.8333, 0.4415], ["Ga", 1.0, 0.3333, 0.4415], ["N", 0.0, 0.5, 0.4275], ["N", 0.1667, 0.8333, 0.4275], ["N", 0.0, 0.0, 0.4275], ["N", 0.1667, 0.3333, 0.4275], ["N", 0.3333, 0.6667, 0.4275], ["N", 0.3333, 0.1667, 0.4275], ["N", 0.5, 0.5, 0.4275], ["N", 0.6667, 0.8333, 0.4275], ["N", 0.5, 0.0, 0.4275], ["N", 0.6667, 0.3333, 0.4275], ["N", 0.8333, 0.6667, 0.4275], ["N", 0.8333, 0.1667, 0.4275], ["Ga", 0.0, 0.5, 0.3849], ["Ga", 0.1667, 0.8333, 0.3849], ["Ga", 0.0, 0.0, 0.3849], ["Ga", 0.1667, 0.3333, 0.3849], ["Ga", 0.3333, 0.6667, 0.3849], ["Ga", 0.3333, 0.1667, 0.3849], ["Ga", 0.5, 0.5, 0.3849], ["Ga", 0.6667, 0.8333, 0.3849], ["Ga", 0.5, 0.0, 0.3849], ["Ga", 0.6667, 0.3333, 0.3849], ["Ga", 0.8333, 0.6667, 0.3849], ["Ga", 0.8333, 0.1667, 0.3849], ["N", 0.1667, 0.6667, 0.371], ["N", 0.3333, 1.0, 0.371], ["N", 0.1667, 0.1667, 0.371], ["N", 0.3333, 0.5, 0.371], ["N", 0.5, 0.8333, 0.371], ["N", 0.5, 0.3333, 0.371], ["N", 0.6667, 0.6667, 0.371], ["N", 0.8333, 1.0, 0.371], ["N", 0.6667, 0.1667, 0.371], ["N", 0.8333, 0.5, 0.371], ["N", 0.0, 0.8333, 0.371], ["N", 1.0, 0.3333, 0.371], ["H", 0.3333, 1.0, 0.3487], ["H", 0.1667, 0.1667, 0.3487], ["H", 0.3333, 0.5, 0.3487], ["H", 0.5, 0.8333, 0.3487], ["H", 0.6667, 0.6667, 0.3487], ["H", 0.6667, 0.1667, 0.3487], ["H", 0.8333, 0.5, 0.3487], ["H", 0.0, 0.8333, 0.3487], ["H", 1.0, 0.3333, 0.3487], ["Ga", 0.0069, 0.5016, 0.9998], ["Ga", 0.1733, 0.8365, 0.9977], ["Ga", 0.0021, 0.9983, 0.0019], ["Ga", 0.1696, 0.3317, 0.0012], ["Ga", 0.3399, 0.6726, 0.9992], ["Ga", 0.3323, 0.1664, 0.0016], ["Ga", 0.5068, 0.4988, 0.9978], ["Ga", 0.6699, 0.8371, 0.0037], ["Ga", 0.5015, 0.9979, 0.0013], ["Ga", 0.6645, 0.3323, 0.9997], ["Ga", 0.8402, 0.6673, 0.9966], ["Ga", 0.8344, 0.1627, 0.0003], ["N", 0.1725, 0.6697, 0.0138], ["N", 0.3366, 0.0024, 0.0141], ["N", 0.1683, 0.1667, 0.0162], ["N", 0.3392, 0.5022, 0.0117], ["N", 0.5037, 0.8349, 0.0159], ["N", 0.4986, 0.3333, 0.0146], ["N", 0.6718, 0.667, 0.0124], ["N", 0.8386, 0.0018, 0.0158], ["N", 0.6694, 0.1672, 0.0133], ["N", 0.8353, 0.4995, 0.0124], ["N", 0.0033, 0.8311, 0.0132], ["N", 0.0012, 0.3309, 0.0135], ["Ga", 0.1678, 0.6678, 0.056], ["Ga", 0.333, 0.9998, 0.0564], ["Ga", 0.1669, 0.1667, 0.0576], ["Ga", 0.3349, 0.5009, 0.0556], ["Ga", 0.4997, 0.8334, 0.0575], ["Ga", 0.4994, 0.3334, 0.0566], ["Ga", 0.6678, 0.6658, 0.0558], ["Ga", 0.8347, 0.001, 0.0575], ["Ga", 0.667, 0.1669, 0.0562], ["Ga", 0.8337, 0.5005, 0.0555], ["Ga", 0.0005, 0.8322, 0.0558], ["Ga", 1.0, 0.333, 0.0563], ["N", 0.0, 0.5, 0.0705], ["N", 0.1667, 0.8333, 0.0705], ["N", 0.0, 0.0, 0.0705], ["N", 0.1667, 0.3333, 0.0705], ["N", 0.3333, 0.6667, 0.0705], ["N", 0.3333, 0.1667, 0.0705], ["N", 0.5, 0.5, 0.0705], ["N", 0.6667, 0.8333, 0.0705], ["N", 0.5, 0.0, 0.0705], ["N", 0.6667, 0.3333, 0.0705], ["N", 0.8333, 0.6667, 0.0705], ["N", 0.8333, 0.1667, 0.0705], ["Ga", 0.0, 0.5, 0.1132], ["Ga", 0.1667, 0.8333, 0.1132], ["Ga", 0.0, 0.0, 0.1132], ["Ga", 0.1667, 0.3333, 0.1132], ["Ga", 0.3333, 0.6667, 0.1132], ["Ga", 0.3333, 0.1667, 0.1132], ["Ga", 0.5, 0.5, 0.1132], ["Ga", 0.6667, 0.8333, 0.1132], ["Ga", 0.5, 0.0, 0.1132], ["Ga", 0.6667, 0.3333, 0.1132], ["Ga", 0.8333, 0.6667, 0.1132], ["Ga", 0.8333, 0.1667, 0.1132], ["N", 0.1667, 0.6667, 0.1271], ["N", 0.3333, 1.0, 0.1271], ["N", 0.1667, 0.1667, 0.1271], ["N", 0.3333, 0.5, 0.1271], ["N", 0.5, 0.8333, 0.1271], ["N", 0.5, 0.3333, 0.1271], ["N", 0.6667, 0.6667, 0.1271], ["N", 0.8333, 1.0, 0.1271], ["N", 0.6667, 0.1667, 0.1271], ["N", 0.8333, 0.5, 0.1271], ["N", 0.0, 0.8333, 0.1271], ["N", 1.0, 0.3333, 0.1271], ["Ga", 0.1667, 0.6667, 0.1697], ["Ga", 0.3333, 1.0, 0.1697], ["Ga", 0.1667, 0.1667, 0.1697], ["Ga", 0.3333, 0.5, 0.1697], ["Ga", 0.5, 0.8333, 0.1697], ["Ga", 0.5, 0.3333, 0.1697], ["Ga", 0.6667, 0.6667, 0.1697], ["Ga", 0.8333, 1.0, 0.1697], ["Ga", 0.6667, 0.1667, 0.1697], ["Ga", 0.8333, 0.5, 0.1697], ["Ga", 0.0, 0.8333, 0.1697], ["Ga", 1.0, 0.3333, 0.1697], ["N", 0.0, 0.5, 0.1837], ["N", 0.1667, 0.8333, 0.1837], ["N", 0.0, 0.0, 0.1837], ["N", 0.1667, 0.3333, 0.1837], ["N", 0.3333, 0.6667, 0.1837], ["N", 0.3333, 0.1667, 0.1837], ["N", 0.5, 0.5, 0.1837], ["N", 0.6667, 0.8333, 0.1837], ["N", 0.5, 0.0, 0.1837], ["N", 0.6667, 0.3333, 0.1837], ["N", 0.8333, 0.6667, 0.1837], ["N", 0.8333, 0.1667, 0.1837], ["Ga", 0.0, 0.5, 0.2263], ["Ga", 0.1667, 0.8333, 0.2263], ["Ga", 0.0, 0.0, 0.2263], ["Ga", 0.1667, 0.3333, 0.2263], ["Ga", 0.3333, 0.6667, 0.2263], ["Ga", 0.3333, 0.1667, 0.2263], ["Ga", 0.5, 0.5, 0.2263], ["Ga", 0.6667, 0.8333, 0.2263], ["Ga", 0.5, 0.0, 0.2263], ["Ga", 0.6667, 0.3333, 0.2263], ["Ga", 0.8333, 0.6667, 0.2263], ["Ga", 0.8333, 0.1667, 0.2263], ["N", 0.1667, 0.6667, 0.2403], ["N", 0.3333, 1.0, 0.2403], ["N", 0.1667, 0.1667, 0.2403], ["N", 0.3333, 0.5, 0.2403], ["N", 0.5, 0.8333, 0.2403], ["N", 0.5, 0.3333, 0.2403], ["N", 0.6667, 0.6667, 0.2403], ["N", 0.8333, 1.0, 0.2403], ["N", 0.6667, 0.1667, 0.2403], ["N", 0.8333, 0.5, 0.2403], ["N", 0.0, 0.8333, 0.2403], ["N", 1.0, 0.3333, 0.2403], ["H", 0.3333, 1.0, 0.2625], ["H", 0.1667, 0.1667, 0.2625], ["H", 0.3333, 0.5, 0.2625], ["H", 0.5, 0.8333, 0.2625], ["H", 0.6667, 0.6667, 0.2625], ["H", 0.6667, 0.1667, 0.2625], ["H", 0.8333, 0.5, 0.2625], ["H", 0.0, 0.8333, 0.2625], ["H", 1.0, 0.3333, 0.2625], ["O", 0.9954, 0.4934, 0.6525], ["O", 0.7503, 0.1294, 0.7262], ["O", 0.508, 0.5743, 0.8181], ["O", 0.881, 0.9454, 0.779], ["O", 0.5211, 0.4269, 0.6913], ["O", 0.1912, 0.4208, 0.8974], ["O", 0.7754, 0.0648, 0.8438], ["O", 0.6103, 0.3078, 0.9615], ["O", 0.4924, 0.315, 0.9203], ["Y", 0.3087, 0.1, 0.8216], ["B", 0.1545, 0.1537, 0.9601], ["O", 0.8323, 0.6547, 0.6501], ["Y", 0.0378, 0.6695, 0.932], ["O", 0.1912, 0.843, 0.9583], ["O", 0.9084, 0.2085, 0.7844], ["B", 0.5488, 0.3714, 0.9464], ["O", 0.4449, 0.3757, 0.763], ["Y", 0.1936, 0.245, 0.8766], ["Y", 0.1127, 0.1503, 0.6791], ["O", 0.1321, 0.3211, 0.6525], ["O", 0.6596, 0.7774, 0.7116], ["O", 0.1969, 0.1925, 0.7919], ["B", 0.9079, 0.9943, 0.9082], ["Y", 0.5314, 0.0852, 0.7457], ["B", 0.9866, 0.9117, 0.7775], ["O", 0.0305, 0.0318, 0.9623], ["O", 0.6751, 0.2778, 0.7082], ["O", 0.7763, 0.9636, 0.9202], ["O", 0.4614, 0.6412, 0.7623], ["Y", 0.7109, 0.7133, 0.9308], ["O", 0.9707, 0.5066, 0.8199], ["B", 0.7854, 0.2639, 0.7176], ["O", 0.296, 0.6597, 0.8564], ["Y", 0.956, 0.4168, 0.7707], ["Y", 0.8385, 0.7378, 0.8599], ["O", 0.0719, 0.656, 0.7666], ["O", 0.1746, 0.4761, 0.7666], ["O", 0.4853, 0.9814, 0.8258], ["Y", 0.3024, 0.6896, 0.7499], ["O", 0.9838, 0.4857, 0.9041], ["O", 0.3683, 0.5162, 0.6972], ["O", 0.5321, 0.2554, 0.827], ["Y", 0.3093, 0.8694, 0.6836], ["O", 0.918, 0.3761, 0.719], ["O", 0.0332, 0.5031, 0.9608], ["Y", 0.9346, 0.1029, 0.7425], ["O", 0.6964, 0.8699, 0.9639], ["O", 0.2811, 0.1526, 0.961], ["O", 0.4572, 0.8884, 0.7189], ["Y", 0.2765, 0.1597, 0.7495], ["O", 0.4602, 0.5176, 0.6499], ["B", 0.4607, 0.9103, 0.8001], ["O", 0.0537, 0.9425, 0.7506], ["O", 0.8218, 0.6329, 0.7104], ["Y", 0.82, 0.8018, 0.6811], ["O", 0.1593, 0.2834, 0.9612], ["Y", 0.4212, 0.8875, 0.8709], ["Y", 0.6894, 0.172, 0.816], ["B", 0.1479, 0.8312, 0.8703], ["O", 0.0111, 0.9568, 0.6478], ["O", 0.2398, 0.8983, 0.8474], ["O", 0.5499, 0.4932, 0.9576], ["O", 0.7145, 0.3114, 0.7777], ["Y", 0.4527, 0.5837, 0.8632], ["O", 0.5935, 0.8372, 0.8626], ["Y", 0.1745, 0.5133, 0.6793], ["O", 0.0084, 0.129, 0.9066], ["O", 0.4185, 0.8508, 0.9182], ["O", 0.1245, 0.3295, 0.839], ["O", 0.7127, 0.6338, 0.7706], ["Y", 0.6476, 0.9441, 0.6913], ["O", 0.4831, 0.9685, 0.9615], ["Y", 0.9918, 0.1158, 0.8187], ["O", 0.8568, 0.6755, 0.9556], ["Y", 0.5721, 0.3227, 0.8746], ["O", 0.4059, 0.3631, 0.8627], ["O", 0.8246, 0.1292, 0.9594], ["O", 0.0788, 0.8931, 0.6901], ["Y", 0.0899, 0.4848, 0.864], ["O", 0.1409, 0.2136, 0.7234], ["B", 0.7136, 0.9239, 0.8479], ["O", 0.3091, 0.6953, 0.6536], ["B", 0.7678, 0.996, 0.9491], ["O", 0.7928, 0.3465, 0.8512], ["B", 0.8464, 0.466, 0.8354], ["O", 0.4656, 0.1008, 0.886], ["O", 0.1569, 0.8459, 0.6468], ["Y", 0.6194, 0.4339, 0.795], ["O", 0.9039, 0.872, 0.9003], ["Y", 0.3666, 0.0374, 0.929], ["O", 0.6712, 0.3325, 0.6489], ["O", 0.1224, 0.0707, 0.8477], ["B", 0.4467, 0.4855, 0.6786], ["B", 0.427, 0.8364, 0.9472], ["O", 0.3847, 0.7111, 0.9605], ["O", 0.4999, 0.0155, 0.6563], ["Y", 0.3084, 0.4312, 0.7914], ["Y", 0.1192, 0.7352, 0.8115], ["O", 0.3709, 0.0835, 0.7135], ["O", 0.0279, 0.8651, 0.8006], ["O", 0.5768, 0.9583, 0.7818], ["O", 0.3752, 0.0691, 0.7768], ["Y", 0.6453, 0.7643, 0.7901], ["O", 0.1683, 0.68, 0.7089], ["O", 0.0251, 0.7149, 0.8618], ["O", 0.892, 0.0288, 0.6955], ["O", 0.7806, 0.8619, 0.8331], ["O", 0.188, 0.8595, 0.8986], ["Y", 0.0197, 0.7436, 0.731], ["Y", 0.0273, 0.3436, 0.93], ["Y", 0.8234, 0.4856, 0.6779], ["O", 0.7775, 0.5409, 0.8334], ["O", 0.3014, 0.1616, 0.6524], ["O", 0.6905, 0.8587, 0.6519], ["Y", 0.5714, 0.5692, 0.7318], ["B", 0.0832, 0.8959, 0.6604], ["O", 0.6553, 0.6145, 0.8879], ["Y", 0.4916, 0.2207, 0.6771], ["O", 0.3344, 0.7969, 0.7931]]}, "definitions": "The barrier for holes is the channel's valence edge less the insulator's, and that for electrons is the insulator's conduction edge less the channel's. By our own rule, the glass's valence edge passes over one filled level for every 20 anions, which in oxides usually puts it 0.2 to 0.7 eV under the highest, and with nitrogen can put it further. Its conduction edge passes over up to as many empty levels that are spread over fewer than ten atoms.", "run_times": ["r²SCAN and HSE06 on the channel's crystal (4 atoms): 11 s on 16 vCPUs (Intel Xeon).", "melt, quench and vibrations of the glass with PET-MAD, 6 runs (100 atoms): 1,463 to 1,581 s each on 4 vCPUs (AMD EPYC).", "r²SCAN relaxation of the glass in the DFT code, 6 runs (100 atoms): 143 to 268 s each on 16 vCPUs (AMD EPYC).", "levels of the glass in the DFT code, once with HSE06 and twice with dielectric-dependent PBE0, 6 runs (100 atoms): 179 to 656 s each on 16 vCPUs (AMD EPYC, Intel Xeon).", "melt and quench of the insulator on the channel with PET-MAD, 10 runs (287 atoms): 721 to 3,861 s each on 16 vCPUs (AMD EPYC, Intel Xeon).", "r²SCAN relaxation of the stack in the DFT code, 10 runs (377 atoms): 347 to 742 s each on 16 vCPUs (AMD EPYC, Intel Xeon)."]}